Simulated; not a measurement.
{"defect": "Al in place of Ga", "passivant": "H", "place": "0.5 Å into the β-Ga₂O₃ from interface 1, β-Ga₂O₃(-201) under amorphous Al₂O₃", "stack": "amorphous Al₂O₃ on β-Ga₂O₃(-201)", "series": ["H beside Al on the Ga site of β-Ga₂O₃ in a stack of amorphous Al₂O₃ on β-Ga₂O₃(-201), by its depth at interface 1, β-Ga₂O₃(-201) under amorphous Al₂O₃"], "model": "The clean cell has 270 atoms and is 10.6 × 10.6 Å in the plane. It repeats 14 Å of β-Ga₂O₃ and 11 Å of amorphous Al₂O₃, with no vacuum. The periodic stack has 14 Å of β-Ga₂O₃(-201), at its own lattice, and 11 Å of amorphous Al₂O₃, with two abrupt interfaces and no hydrogen. The glass was melted and quenched between the crystal's faces, with springs to keep the crystal whole, on the learned potential NEP89, and then annealed on the learned potential PET-MAD, while a restraint kept the layers from polarising along the normal. This one was chosen from 8 that r²SCAN relaxed, by their energies, gaps, built-in fields and odd coordinations. r²SCAN aged it by keeping whichever of 350 local disturbances lowered it, and relaxed its atoms and its period. It keeps a mean in-plane tension of 4 GPa, the interfaces' own included. It is one model of many possible local structures. The Al₂O₃ has partly ordered, following the crystal, with its O in five planes, so it is no true glass, though its band edges are taken as the glass's.", "method": "Plane-wave PAW DFT in our DFT code, with waves that fade out about a cutoff of 510 eV and end at 561, the one k-point (¼, ¼, ¼) and 0.01 eV of Gaussian smearing. The meta-GGA r²SCAN and the screened hybrid HSE06 each relaxed all the atoms, at a fixed lattice. The learned potential PET-MAD, which knows no charge, relaxed 48 starts of the bare defect and 80 with the passivant, and proposed their forms. Rough neutral single points, and then the relaxed states' orbitals, suggested which charges could be stable with the Fermi level between about 0.0 and 5.8 eV on HSE06's scale below. No charge past ±4 was tried, nor past ±2 in a cell that differs from the clean one only by an O atom or an added H. r²SCAN relaxed the likeliest forms, and any that were built by rule, with the charge +2, +1, 0 or −1 when bare and +1 or 0 with the passivant. In each charge that the bare defect or the passivated one held, it also relaxed any new form among the lowest two that another learned potential found from those forms and 32 or more distortions. For the bare and the passivated defect that search had two rounds, whose starts and forms are counted together, repeats included. The second had more and other distortions, and handed up to twice as many forms to r²SCAN. HSE06 relaxed the lowest of them, and further starts. Each charge's lowest state was then solved again with a free spin and a search for lower electronic states. A charge counts only if it stays at the defect, and its periodic images are removed by this study's own solution of Komsa and Pasquarello's model for layered dielectrics. The single points are only of the charges that HSE06 holds. So small a cell can't show a shallow level. A layer's band edges are calculated apart, in the same functional on a k-mesh, and lined up by the potential at its inner atoms. They are the bulk material's, and lack a thin layer's confinement, though a monolayer's are those of the lone sheet. A crystal's have r²SCAN's shift from spin–orbit coupling, which nothing else has, and a glass's lie in the tails of its bands. No energy has vibrations or temperature.", "known_errors": "Against 10 measured activation energies of H₂'s reaction with dangling bonds and of the H's loss, with zero-point terms, HSE06 was 0.35 eV off on average (16% of their size). That missed our marks, but beat predicting no change between like cases. The others' mean misses were: HISS 0.36 eV (17%), r²SCAN 0.39 eV (18%). At the Si and Ge of a channel, its barriers counted from H₂ in the gas were on average 0.33 eV too low (21%), and its energies to free an H atom 0.48 eV too high (18%). Some of the measured barriers count from H₂ dissolved in the oxide, which could move that first error by 0.1 eV (6%) either way. Those are all in Si, SiGe, SiC or SiO₂, and no other material's, passivant's or step's energy was checked. r²SCAN's anharmonic X–H stretches were on average 2.6% from 12 measured ones, some of them on free surfaces. That failed our check, as it did no better between like cases than predicting no change. Against 10 measured levels of dangling bonds at Si and SiC under SiO₂, HSE06 was 0.58 eV off on average (28% of the gap). That failed our check, as it did no better between like cases than predicting no change. On Si its +1/0 levels were on average 0.31 eV too low (28%), and its 0/−1 levels 0.13 eV too high (12%). On SiC those of a C adatom over a second-layer C, which may not be the measured centre, were 2.01 eV too high (62%). Against 46 measured levels of main-group defects in bulk crystals, placed in the middle of such stacks' channels, HSE06 gave a value for 43, and was 0.13 eV off on average (7% of the gap). That missed our marks, but beat predicting no change between like cases. Against 24 measured levels of transition metals placed likewise, HSE06 was 0.18 eV off on average (13% of the gap). That passed our check. Against 9 measured levels in insulators, which are less surely assigned, HSE06 gave a value for 7, and was 0.54 eV off on average (8% of the insulator's calculated gap), mostly too low. That missed our marks, but beat predicting no change between like cases. Against 36 measured valence offsets at insulators, HSE06 was 0.73 eV off on average (36% of their size), mostly too low. That missed our marks, but beat predicting no change between like cases. HSE06's isotropic hyperfine couplings were a median of 22% from 9 measured ones. That missed our marks, but beat predicting no change between like cases. This stack's HSE06 barrier for holes from β-Ga₂O₃ into amorphous Al₂O₃, as a mean over its interfaces, is 0.77 eV (14% of the latter layer's calculated gap) under the median of 3 laboratories' measurements, which span 0.8 eV. A 4×4 k-mesh moved r²SCAN's formation energies of seven defects by up to 0.03 eV (about 1%) in a stack on Si that is 12 Å wide, and a Si vacancy's by 0.18 eV (about 5%) in one of 11 Å. The search for forms had one round unless the method says two, and it can miss a lower one, above all in a glass. After one round, a harder search put some charge over 0.1 eV lower in r²SCAN in 18 of 70 random defects, by 0.55 eV on average (19% of those formation energies) and up to 1.3. After two, a third round did so in 8 of 50 others, by 0.47 eV on average (23% of those formation energies) and up to 1.0. A state with fewer than two unpaired electrons had our DFT code's light search for lower electronic states, and its standard one lowered none of 180 such states. In 139 defects, VASP's r²SCAN levels on the same structures differed by 0.02 eV on average (0.8% of the first layer's HSE06 gap). In 73 cases drawn at random, a wider search from another seed found a passivated form over 0.1 eV lower in r²SCAN for 21, by up to 3.44 eV (74% of its binding energy). In 69 cases, VASP's r²SCAN binding energy on the same structures differed by 0.03 eV on average (0.5%).", "notes": ["The lone interstitial: In HSE06's charge +1 it brings the new bond O105–H271.", "In HSE06 the valence band of amorphous Al₂O₃ reaches into the gap of β-Ga₂O₃, to 0.68 eV, so a level or a Fermi level under that lies in that band.", "Bare: None of the other charges that were tried gave HSE06 a deep level in that range. This cell can't show a shallow level.", "With the passivant: Other charges were tried only in r²SCAN, which gave none that HSE06 took up. This cell can't show a shallow level.", "With the passivant: The defect may have further levels in its own layer's wider gap, since a charge whose orbital lies in the bands of β-Ga₂O₃ can't be kept on it here."], "conventions": "Edges, levels and orbitals count from each functional's own valence edge of β-Ga₂O₃, where that layer comes nearest to the bare defect, though a lone interstitial inside that layer counts from the edge at its own place. A built-in field makes that edge vary with depth, which moves any energy that changes the charge. A binding energy is what it takes to remove the passivant, and a reaction energy is negative where passivation gives energy off. An energy at an edge or at mid-gap has the Fermi level there in β-Ga₂O₃, and each defect in its lowest held charge. Atoms keep their numbers in the clean stack, added ones follow those, and z runs across the layers. Each near atom is at its periodic image nearest the defect, so a bond may cross the cell's edge. An IAO charge is an atom's charge in our DFT code's intrinsic atomic orbitals.", "band_edges_eV": {"HSE06": {"β-Ga₂O₃": {"valence": 0.0, "conduction": 4.19}, "amorphous Al₂O₃": {"valence": 0.68, "conduction": 6.12}}, "HISS": {"β-Ga₂O₃": {"valence": 0.0, "conduction": 5.35}, "amorphous Al₂O₃": {"valence": 0.74, "conduction": 7.25}}, "TASK": {"β-Ga₂O₃": {"valence": 0.0, "conduction": 4.22}, "amorphous Al₂O₃": {"valence": 0.73, "conduction": 6.85}}, "r²SCAN": {"β-Ga₂O₃": {"valence": 0.0, "conduction": 3.02}, "amorphous Al₂O₃": {"valence": 0.67, "conduction": 5.05}}, "G₀W₀ from HSE06, in the bulk crystal, on HSE06's scale, with no like correction to the defect's levels": {"known_error": "G₀W₀'s edges aren't shown to be better than the hybrids'. It has no vertex terms or vibrations, its gap of Si is 1.41 eV, or 26% over the 1.12 measured at room temperature, and a start from r²SCAN made seven crystals' gaps 6 to 15% narrower.", "β-Ga₂O₃": {"valence": -1.09, "conduction": 4.38}}}, "binding_energy_eV": {"against a free H atom": {"at the valence edge": {"HSE06": 5.51, "HISS": 6.25, "r²SCAN": 4.64}, "at mid-gap": {"HSE06": 3.42, "HISS": 3.57, "r²SCAN": 3.13}, "at the conduction edge": {"HSE06": 1.32, "HISS": 0.89, "r²SCAN": 1.62}}, "against interstitial H, as found at one place 4.3 Å into the β-Ga₂O₃": {"at the valence edge, where HSE06 gives that the charge +1": {"HSE06": 0.21, "r²SCAN": 0.19}, "at mid-gap, where HSE06 gives that the charge +1": {"HSE06": 0.21, "r²SCAN": 0.19}, "at the conduction edge, where HSE06 gives that the charge +1": {"HSE06": 0.21, "r²SCAN": 0.19}}}, "reaction_energy_at_mid-gap_eV": {"exchanging atoms with H₂ molecules": {"HSE06": -1.15, "HISS": -1.31, "r²SCAN": -0.79}}, "effect on the gap of β-Ga₂O₃": {"bare, it is neutral across the gap; with the passivant, it has the charge +1 across the gap, as a fixed charge or an ionised donor": ["HSE06", "HISS", "r²SCAN"]}, "lowest_held_charges_as_the_Fermi_level_rises_through_that_gap": {"bare": {"HSE06": ["0"], "HISS": ["0"], "TASK": ["0"], "r²SCAN": ["0"]}, "passivated": {"HSE06": ["+1"], "HISS": ["+1"], "r²SCAN": ["+1"]}}, "charge_transition_levels_eV": {"bare": "No deep level was found.", "passivated": "No deep level was found."}, "agreement_of_the_functionals": {"spread_of_the_binding_energy_at_mid-gap": "0.44 eV, or 13% of HSE06's binding energy", "all_give_the_reaction_with_the_elements_one_sign": true, "all_give_one_effect_on_the_gap": true}, "bare_at_mid-gap_in_HSE06": [{"charge": "0", "net_spin_moment_mu_B": 0, "atoms": [{"atom": "Al271", "bonds_angstrom": {"O244": 1.746, "O143": 1.763, "O148": 1.769, "O132": 1.773}, "bond_angles_degrees": [105.2, 105.7, 107.4, 110.3, 113.1, 115.1], "iao_charge": 1.34}], "new_bonds_angstrom": {"O132–Al271": 1.77, "O143–Al271": 1.76, "O148–Al271": 1.77, "O244–Al271": 1.75}, "largest_move_of_a_host_atom_angstrom": {"within 5 Å": 0.08, "beyond": 0.02}, "included_correction_for_periodic_images_eV": 0.0}], "passivated_in_HSE06": [{"charge": "+1", "net_spin_moment_mu_B": 0, "atoms": [{"atom": "Al271", "bonds_angstrom": {"O132": 1.733, "O143": 1.736, "O148": 1.749, "O244": 1.816}, "bond_angles_degrees": [97.4, 106.0, 109.3, 111.1, 114.1, 117.5], "iao_charge": 1.35}, {"atom": "H272", "bonds_angstrom": {"O244": 0.971}, "iao_charge": 0.4}, {"atom": "Al191", "bonds_angstrom": {"O250": 1.814, "O200": 1.827, "O263": 1.876, "O256": 1.886}, "bond_angles_degrees": [92.1, 97.9, 97.9, 101.2, 116.9, 151.4], "iao_charge": 1.35, "iao_charge_in_the_clean_stack": 1.32}, {"atom": "O244", "bonds_angstrom": {"H272": 0.971, "Al271": 1.816, "Al196": 1.949}, "bond_angles_degrees": [105.4, 109.5, 122.4], "iao_charge": -0.75, "iao_charge_in_the_clean_stack": -0.84}], "new_bonds_angstrom": {"O132–Al271": 1.73, "O143–Al271": 1.74, "O148–Al271": 1.75, "O244–Al271": 1.82, "O244–H272": 0.97}, "broken_bonds_angstrom": {"Al191–O244": 2.52}, "largest_move_of_a_host_atom_angstrom": {"within 5 Å": 0.4, "beyond": 0.12}, "included_correction_for_periodic_images_eV": 0.1, "near_atoms_angstrom": {"O244": [-0.1, -0.41, 0.8], "Al271": [-0.25, -0.47, -1.01], "H272": [0.25, 0.47, 1.01], "O148": [0.21, 1.19, -1.32], "O132": [0.86, -1.65, -1.63], "O143": [-1.89, -0.92, -1.34], "Ga58": [1.92, 1.64, -0.83], "Al196": [0.88, -1.75, 1.82], "O209": [2.01, 1.7, 1.05], "O201": [2.45, -1.12, 0.96], "O223": [-1.11, 2.6, 0.94], "Al191": [-2.12, -0.44, 2.33], "O256": [-3.08, 0.34, 0.9], "O263": [-0.6, -1.32, 3.0], "Al165": [3.18, 0.44, 1.66], "Ga60": [-2.42, -2.61, -0.85], "O200": [-1.83, 1.18, 3.11], "O101": [-1.4, 0.69, -3.54], "Ga50": [-2.99, 0.14, -2.55], "Al169": [-0.98, 2.73, 2.77], "O250": [-3.45, -1.46, 3.01]}}], "hydrogen's_vibrations_in_r²SCAN": {"charge": "+1", "stretches_with_only_that_bond's_atoms_moving_per_cm": [{"bond": "O244–H272", "length_angstrom": 0.976, "with_H": {"harmonic": 3557, "anharmonic_fundamental": 3346}, "with_D": {"harmonic": 2589, "anharmonic_fundamental": 2478}}], "harmonic_modes_of_its_H_with_all_other_atoms_held_per_cm": [710, 1026, 3454], "their_zero_point_energy_eV": {"H": 0.322, "D": 0.228}}, "higher_forms_with_the_passivant": {"charge +1": {"r²SCAN": [{"eV_higher": 0.24, "net_spin_moment_mu_B": 0, "new_bonds_angstrom": {"O132–Al271": 1.76, "O143–Al271": 1.81, "O148–Al271": 1.76, "O244–Al271": 1.76, "O256–H272": 1.04}}, {"eV_higher": 0.42, "net_spin_moment_mu_B": 0, "new_bonds_angstrom": {"O132–Al271": 1.74, "O143–Al271": 1.75, "O148–Al271": 1.86, "O148–H272": 1.01, "O244–Al271": 1.73}}, {"eV_higher": 0.85, "net_spin_moment_mu_B": 0, "new_bonds_angstrom": {"O126–H272": 0.98, "O132–Al271": 1.76, "O143–Al271": 1.8, "O148–Al271": 1.77, "O244–Al271": 1.74}, "broken_bonds_angstrom": {"Ga50–O126": 2.67}}, {"eV_higher": 0.9, "net_spin_moment_mu_B": 0, "new_bonds_angstrom": {"O126–H272": 0.98, "O132–Al271": 1.76, "O143–Al271": 1.77, "O148–Al271": 1.8, "O244–Al271": 1.74}, "broken_bonds_angstrom": {"Ga49–O126": 2.6}}]}}, "charges_tried_and_not_held_with_the_passivant": {"r²SCAN": {"0": "an electron lay in the stack's own empty states, wholly or in part"}}, "run_times": ["r²SCAN relaxation in our DFT code, 23 runs (270 to 271 atoms): 60 to 564 s each on 16 vCPUs (AMD EPYC, AMD EPYC 9755, AMD EPYC 9R45, Intel Xeon, Intel Xeon 6975P-C).", "search of the defect's forms with the learned potential PET-MAD, 6 runs (270 to 271 atoms): 198 to 510 s each on 16 vCPUs (AMD EPYC, Intel Xeon).", "r²SCAN single point with a search for lower states in our DFT code, 3 runs (270 to 271 atoms): 108 to 288 s each on 16 vCPUs (AMD EPYC, Intel Xeon 6975P-C, Intel Xeon Platinum 8488C).", "r²SCAN rough single points on the proposed forms in our DFT code, 15 runs (270 to 271 atoms): 45 to 859 s each on 16 vCPUs (AMD EPYC, AMD EPYC 9755, Intel Xeon, Intel Xeon 6975P-C, Intel Xeon Platinum 8488C).", "r²SCAN relaxation in our DFT code, 18 runs (270 to 271 atoms): 9 to 29 s each on one H100.", "relaxations with a learned potential, and not DFT, 9 runs (270 to 271 atoms): 7 to 17 s each on one shared H100.", "r²SCAN single point with a search for lower states in our DFT code, 3 runs (270 to 271 atoms): 11 s each on one H100.", "HSE06 relaxation in our DFT code, 4 runs (270 to 271 atoms): 278 to 2,872 s each on 16 vCPUs (AMD EPYC, Intel Xeon, Intel Xeon 6975P-C).", "HSE06 single point with a search for lower states in our DFT code, 3 runs (270 to 271 atoms): 558 to 872 s each on 32 vCPUs (AMD EPYC, Intel Xeon).", "HSE06 relaxation in our DFT code, 3 runs (270 to 271 atoms): 14 to 29 s each on one H100.", "HSE06 single point with a search for lower states in our DFT code, 2 runs (270 to 271 atoms): 35 to 36 s each on one H100.", "HISS single point with a search for lower states in our DFT code, 2 runs (270 to 271 atoms): 56 to 61 s each on one H100.", "HISS single point with a search for lower states in our DFT code (270 atoms): 734 s on 32 vCPUs (AMD EPYC).", "TASK single point with a search for lower states in our DFT code (270 atoms): 14 s on one H100.", "TASK single point with a search for lower states in our DFT code (270 atoms): 107 s on 16 vCPUs (AMD EPYC).", "r²SCAN displacements of hydrogen in our DFT code (271 atoms): 545 s on 16 vCPUs (Intel Xeon 6975P-C)."]}